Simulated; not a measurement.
{"formula": "Ga3AlAs4", "space_group": "P-43m", "property": "a dopant's or impurity's charge states, levels and formation energy", "of": {"defect": "interstitial Ni"}, "series": ["Guests between the atoms in Ga3AlAs4 (P-43m)", "Ni between the atoms in different crystals"], "results": {"r²SCAN": {"method": {"name": "r²SCAN supercell at one k-point, searched from several starting structures in PBEsol, with more supplied afterwards, corrected for its size, and set against HSE06's band edges, with the energies of the states that are stable or nearly so from a larger supercell of 96 atoms at four k-points", "program": "VASP 6.6.1 for the supercells and the alignment of the band edges, and our DFT code for the host's permittivities, gap in HSE06 and competing phases, with our own scripts for the search, the relaxations and the size correction", "known_error": "As it's run here, against 10 measured levels of interstitials (all in Si or Ge), this method was 0.08 eV off on average, or 7% of the gap (18% at worst), where guessing mid-gap is 27% off. Any that it didn't find in the gap (2) count as at its edge. That passed our mark. The tests of the method as it's run here weren't blind: the calculation, and our rules for which values count, were refined after results on those cases had been seen, though nothing was fitted to them. Formation energies were checked only for 8 interstitial 3d metals in Si, and were 0.43 eV (16%) from measured ones on average, and mostly too low.", "formation_energies": "They are VASP's, all raised by 0.03 eV, which is our DFT code's difference from it on single points at a charge of 0, each with its own elements. That is because VASP's PAW files here are lighter."}, "values": {"host_band_gap_in_HSE06_eV": 1.67, "stable_charges": [1, 0], "transition_levels": [{"charges": "+1/0", "above_valence_band_eV": 0.37, "below_conduction_band_eV": 1.3}], "formation_energy_with_fermi_level_at_valence_band_top_eV": {"+2": 1.75, "+1": 1.53, "0": 1.9, "-1": 4.2}, "formation_energy_with_fermi_level_in_mid_gap_eV": 1.9, "growth_for_these_energies": {"favours_the_defect": "most", "chemical_potentials_from_elements_at_0_K_eV": {"Ni": -0.35}, "in_equilibrium_with": ["solid Ni₁₁As₈ from the Materials Project", "solid AlAs from the Materials Project", "solid NiAl from the Materials Project"]}, "unpaired_electrons": {"+1": 1, "0": 0}, "capture_of_a_carrier": {"check_of_the_relaxation_energy": {"method": "r²SCAN in VASP, on its own structures, corrected for each cell's size", "in_the_first_supercell_at_one_k_point_eV": 0.14, "in_96_atoms_with_four_k_points_eV": 0.13}, "charge_before": 1, "captures": "electron", "zero_phonon_line_eV": 1.3, "relaxation_energy_eV": 0.14, "mean_phonon_energy_meV": 26, "huang_rhys_factor": 5.3, "classical_barrier_to_nonradiative_capture_eV": 2.4, "emission_peak_if_radiative_eV": 1.16, "emission_width_at_300_K_eV": 0.21}}, "bader_charges": {"method": "Bader's partition of r²SCAN's density in our DFT code, on VASP's structures and spins, in units of e. They are usually much smaller than formal charges.", "by_the_cell's_charge": {"+1": {"guest": 0.04, "nearest_neighbours": [{"element": "Ga", "count": 2, "mean_charge": 0.73, "in_the_perfect_crystal": 0.77}, {"element": "Al", "count": 1, "mean_charge": 2.1, "in_the_perfect_crystal": 2.1}, {"element": "As", "count": 3, "mean_charge": -1.02, "in_the_perfect_crystal": -1.1}]}, "0": {"guest": -0.17, "nearest_neighbours": [{"element": "Ga", "count": 2, "mean_charge": 0.72, "in_the_perfect_crystal": 0.77}, {"element": "Al", "count": 1, "mean_charge": 2.11, "in_the_perfect_crystal": 2.1}, {"element": "As", "count": 3, "mean_charge": -1.06, "in_the_perfect_crystal": -1.1}]}}}, "second_code": {"method": "Our DFT code repeated the stable states in r²SCAN as single points on VASP's structures and spins, with its own PAW files and its own energies of the elements. It then searched each for a lower electronic state, with the spin free and the atoms held. The structures, the band edges, any change in a larger supercell and any hydrogen-like estimate are taken from the first calculation, so those aren't checked.", "levels_above_valence_band": {"(+1/0)": {"VASP_eV": 0.37, "dft_eV": 0.41, "difference_as_percent_of_the_gap": 2.0}}, "formation_energy_from_the_elements_in_mid_gap": {"VASP_eV": 1.52, "dft_eV": 1.55, "difference_as_percent": 2.0}, "search_by_charge": {"+1": "It found no state more than 0.05 eV lower.", "0": "It found no state more than 0.05 eV lower."}}, "g0w0": {"method": "Our DFT code ran G₀W₀ from r²SCAN, without spin–orbit coupling, on the host's own cell, with a k-mesh of 3×3×3, and on the defect's closed shells, with the supercell's 48 sites and one k-point. A closed shell's quasiparticle gives the level with the atoms held, and our own code corrects that for the cell's size, taking its charge as a point. VASP's energy of the relaxation that follows is added where an electron leaves, and subtracted where one arrives. A level that takes several electrons at once is the mean of its steps. These levels weren't converged in the cell's size or checked against measurements, and a d or f level can depend strongly on the functional from which G₀W₀ starts.", "host's_gap_eV": 1.77, "levels": {"(+1/0)": {"r²SCAN's_level_as_percent_of_HSE06's_gap": 22, "G₀W₀'s_level_above_its_valence_band_eV": 0.55, "as_percent_of_its_gap": 31, "steps": [{"from_charge": 0, "to_charge": 1, "G₀W₀'s_level_with_the_atoms_held_eV": 0.32, "r²SCAN's_relaxation_energy_eV": 0.16, "change_in_a_larger_supercell_eV": 0.07}]}}}}, "HSE06": {"method": {"name": "HSE06 supercell at one k-point, with the atoms relaxed from where r²SCAN left them after a search in PBEsol, and also from where the other hybrid did, and from the structures that were supplied afterwards, and corrected for its size, with r²SCAN's changes of energy in a larger supercell of 96 atoms at four k-points", "program": "Our DFT code, after the semilocal runs in VASP 6.6.1, with our own scripts for the search, the relaxations and the size correction", "known_error": "As it's run here, against 9 measured levels of interstitials (all in Si or Ge), this method was 0.13 eV off on average, or 12% of the gap (28% at worst), where guessing mid-gap is 26% off. Any that it didn't find in the gap (2) count as at its edge. That missed our pass mark, since it lacked over a fifth of the levels. It gave no value for 1 more. The tests of the method as it's run here weren't blind: the calculation, and our rules for which values count, were refined after results on those cases had been seen, though nothing was fitted to them."}, "values": {"host_band_gap_eV": 1.67, "stable_charges": [1, 0], "transition_levels": [{"charges": "+1/0", "above_valence_band_eV": 0.74, "below_conduction_band_eV": 0.93}]}}, "DD-RSH-CAM": {"method": {"name": "DD-RSH-CAM supercell at one k-point, with the atoms relaxed from where r²SCAN left them after a search in PBEsol, and from the structures that were supplied afterwards, and corrected for its size, with r²SCAN's changes of energy in a larger supercell of 96 atoms at four k-points", "program": "Our DFT code, after the semilocal runs in VASP 6.6.1, with our own scripts for the search, the relaxations and the size correction", "known_error": "As it's run here, against 9 measured levels of interstitials (all in Si or Ge), this method was 0.23 eV off on average, or 20% of the gap (54% at worst), and mostly too high, where guessing mid-gap is 26% off. Any that it didn't find in the gap (2) count as at its edge. That missed our pass mark, since it lacked over a fifth of the levels. It gave no value for 1 more. The tests of the method as it's run here weren't blind: the calculation, and our rules for which values count, were refined after results on those cases had been seen, though nothing was fitted to them."}, "values": {"host_band_gap_eV": 1.89, "stable_charges": null, "transition_levels": [{"charges": "+2/+1", "above_valence_band_eV": null, "below_conduction_band_eV": null}, {"charges": "+1/0", "above_valence_band_eV": null, "below_conduction_band_eV": null}]}}}, "formation_energy_from_the_elements_in_mid_gap": {"about": "The guest comes from its element at 0 K, and any atom that it replaces returns to its own, so no compound limits their chemical potentials. The Fermi level is in the middle of HSE06's gap, and each method has its own lowest charge there. The elements have r²SCAN's structures and magnetic orders in each method, but for weak moments and moves worth under 0.05 eV, and any change that r²SCAN found in a larger supercell is added in each. Unless it's noted otherwise, the r²SCAN and rev-vdW-DF2 values are VASP's, shifted by our DFT code's difference from it on single points in r²SCAN. The HSE06 value comes from the same code and supercells as its levels, with no dispersion forces. The rev-vdW-DF2 value comes from single points in VASP on r²SCAN's structures and spins, at each charge within 0.5 eV of the lowest in r²SCAN. HSE06's and rev-vdW-DF2's formation energies haven't been checked against measurements. HSE06's value rests on elemental Ni, and a hybrid is poorly suited to a magnetic metal.", "r²SCAN": {"program": "VASP, shifted towards our DFT code", "charge": 0, "energy_eV": 1.55}, "HSE06": {"program": "our DFT code", "charge": 0, "energy_eV": 1.28, "by_charge_with_fermi_level_at_valence_band_top_eV": {"+1": 0.54, "0": 1.28}}, "rev-vdW-DF2": {"program": "VASP, shifted towards our DFT code", "charge": 0, "energy_eV": 1.46}, "agreement": {"on_the_sign": "they agree", "spread_eV": 0.27, "spread_as_percent_of_the_mean_size": 19}}, "explaining_quantities": {"about": "These are for the first supercell, and the charges that came out stable, except those whose energy is only an estimate. Each functional relaxes from the last one's structure, and stops once it's predicted to gain under 8 meV more (16 in r²SCAN, after its first step), so distances may be a few hundredths of an Å off its own minimum, or still the last one's. One k-point can split bonds that should be equal, by as much as 6% for a soft centre in a narrow gap, and so a splitting of that size doesn't show a real distortion. A guest's move off its site may be false too. Orbitals are Kohn–Sham ones at the supercell's one k-point, which misses the band edges, and count from that functional's own valence-band top with no correction for the cell's charge, so they aren't transition levels. The nearest atoms needn't all be bonded.", "host_band_edges_on_r²SCAN's_structure_with_the_mean_potentials_aligned": {"r²SCAN": {"valence_band_top_eV": 0.0, "conduction_band_bottom_eV": 1.28}, "HSE06": {"valence_band_top_eV": -0.18, "conduction_band_bottom_eV": 1.49}}, "host_static_permittivity_in_r²SCAN_principal_values": [12.6, 12.6, 12.6], "r²SCAN": {"moments_and_shares": "within VASP's atomic spheres", "by_charge": {"+1": {"no_atom_moved_in_this_functional": true, "nearest_atoms_Å": {"As": [2.32, 2.38, 2.4], "Ga": [2.47, 2.47], "Al": [2.5]}, "largest_move_of_a_host_atom_Å": 0.11, "the_cell's_moment_μB": 1, "moment_on_the_guest_μB": 0.59, "highest_filled_orbital": {"eV": -0.44, "percent_on_the_guest": 60}, "lowest_empty_orbital": {"eV": 0.27, "percent_on_the_guest": 64}}, "0": {"no_atom_moved_in_this_functional": true, "nearest_atoms_Å": {"As": [2.39, 2.39, 2.39], "Ga": [2.4, 2.41], "Al": [2.44]}, "largest_move_of_a_host_atom_Å": 0.09, "the_cell's_moment_μB": 0, "highest_filled_orbital": {"eV": 0.17, "percent_on_the_guest": 64}, "lowest_empty_orbital": {"eV": 1.86, "percent_on_the_guest": 8}}}}, "HSE06": {"moments_and_shares": "Hirshfeld's and Voronoi's, in our DFT code", "by_charge": {"+1": {"nearest_atoms_Å": {"As": [2.34, 2.4, 2.42], "Ga": [2.49, 2.51], "Al": [2.52]}, "largest_move_of_a_host_atom_Å": 0.13, "the_cell's_moment_μB": 1, "moment_on_the_guest_μB": 0.79, "highest_filled_orbital": {"eV": -0.67, "percent_on_the_guest": 9}, "lowest_empty_orbital": {"eV": 1.58, "percent_on_the_guest": 48}}, "0": {"no_atom_moved_in_this_functional": true, "nearest_atoms_Å": {"As": [2.39, 2.39, 2.39], "Ga": [2.4, 2.41], "Al": [2.44]}, "largest_move_of_a_host_atom_Å": 0.09, "the_cell's_moment_μB": 0, "highest_filled_orbital": {"eV": 0.0, "percent_on_the_guest": 36}, "lowest_empty_orbital": {"eV": 2.22, "percent_on_the_guest": 4}}}}, "DD-RSH-CAM": {"moments_and_shares": "Hirshfeld's and Voronoi's, in our DFT code", "by_charge": {"+2": {"is_settled": false, "nearest_atoms_Å": {"Al": [2.63], "Ga": [2.65, 2.65, 2.65], "As": [2.78, 2.78, 2.79, 2.81, 2.82, 2.83]}, "largest_move_of_a_host_atom_Å": 0.2, "the_cell's_moment_μB": 2, "moment_on_the_guest_μB": 1.75, "highest_filled_orbital": {"eV": -0.73, "percent_on_the_guest": 0}, "lowest_empty_orbital": {"eV": 1.7, "percent_on_the_guest": 17}}, "+1": {"is_settled": false, "nearest_atoms_Å": {"As": [2.38, 2.42, 2.45], "Ga": [2.52, 2.55], "Al": [2.54]}, "largest_move_of_a_host_atom_Å": 0.15, "the_cell's_moment_μB": 1, "moment_on_the_guest_μB": 0.97, "highest_filled_orbital": {"eV": -0.7, "percent_on_the_guest": 2}, "lowest_empty_orbital": {"eV": 2.11, "percent_on_the_guest": 7}}}}}, "structure": {"host": {"relaxed_in": "r²SCAN", "relaxed_by": "our DFT code", "cell": {"a": 5.671}, "sites": [["Ga", "3c", 0, 0.5, 0.5], ["Al", "1a", 0, 0, 0], ["As", "4e", 0.2498, 0.2498, 0.2498]], "starting_structure": "an ordered model of a disordered alloy, made by putting other elements into a structure from the Materials Project or the Crystallography Open Database and relaxing it with the learned potential PET-OMat"}, "defect_in_r²SCAN": {"supercell_vectors_Å": [[-5.671, -5.671, 5.671], [-5.671, 5.671, 5.671], [-5.671, 0.0, -11.342]], "the_16_nearest_atoms_from_the_guest_by_charge_Å": {"+1": [["As", -2.01, 0.83, 0.81], ["As", 0.87, 0.83, -2.05], ["As", 0.89, -2.07, 0.82], ["Ga", -0.47, -0.62, 2.34], ["Ga", -0.49, 2.35, -0.6], ["Al", 2.36, -0.58, -0.56], ["As", -1.95, -2.02, -2.01], ["Al", -3.39, -0.62, -0.61], ["Ga", -0.54, -0.62, -3.46], ["Ga", -0.55, -3.46, -0.62], ["As", 0.93, 3.69, 0.86], ["As", 0.92, 0.84, 3.7], ["Ga", 2.33, 2.23, 2.25], ["As", 3.77, 0.83, 0.84], ["As", -1.97, 3.67, -2.01], ["As", -1.95, -2.0, 3.7]], "0": [["As", -2.13, 0.76, 0.78], ["As", 0.81, 0.73, -2.12], ["As", 0.8, -2.13, 0.74], ["Ga", -0.63, 2.23, -0.65], ["Ga", -0.63, -0.66, 2.23], ["Al", 2.25, -0.66, -0.65], ["As", -2.03, -2.07, -2.07], ["Al", -3.47, -0.67, -0.67], ["Ga", -0.62, -0.68, -3.52], ["Ga", -0.63, -3.53, -0.67], ["Ga", 2.2, 2.15, 2.16], ["As", 0.81, 3.62, 0.77], ["As", 0.81, 0.76, 3.63], ["As", 3.66, 0.75, 0.77], ["As", -2.04, 3.59, -2.08], ["As", -2.03, -2.08, 3.63]]}}}, "notes": {"on all the methods": ["Charges from +4 to −2 were calculated, in a supercell of 48 atoms whose images lie 9.8 Å apart. There, at one mean-value k-point, away from Γ, VASP relaxed 117 defect structures with PBEsol, and then, with r²SCAN, the best at each charge that the defect held. A relaxation stops, often at its first step in the second functional, once it is predicted to gain under 4 meV more in the first or 8 meV in the second (16 after its first step), and that gain is counted. One that runs out of steps may have up to 50 meV left. The size correction (after Kumagai and Oba) uses a static permittivity of 12.6. Of the structures in PBEsol, 60 began from random places, at charges of +1, 0 and −1, and one of these came to no usable end. An earlier best structure at each such charge was also relaxed further in PBEsol, towards a tolerance of 0.2 meV. Where PBEsol left other forms near the best there, the lowest few were relaxed in r²SCAN too. Last, five in PBEsol began from the best structure of a nearby charge. That stage found no clearly lower state that is counted. Since the first supercell's size can decide between close structures, three more of them, at a charge of 0, were relaxed in r²SCAN in a larger one too. No clearly lower state came of that. After all that, one more structure was supplied, since other runs of ours suggested a lower state or a further stable charge. At +2 there was one that we had reached by relaxations, at this charge or others, in a further search of spins on some of the structures that this study had found in PBEsol. That one was relaxed in r²SCAN in the first supercell and, if it was sound there, in the larger one, which decides. That lowered r²SCAN's own state by 0.29 eV at +2. Each form that we had reached so was also tried in PBEsol at any nearby charge where it seemed promising, and only the best were supplied. Its best at −2 was so far from stable in PBEsol that it was taken no further.", "But for what was supplied, only its likeliest places and some random ones were calculated, so a lower one may have been missed.", "A guest that takes a host atom's site, and leaves that atom between the others, can count as this defect too, but the search often misses such forms. The values aren't compared with those of the two as separate defects, which may cost less.", "Only the nearest neighbours are listed, so longer bonds may be left out.", "Every value leaves out spin–orbit coupling, which in r²SCAN narrows the host's gap by 0.10 eV (8%).", "The host was relaxed with its symmetry kept. On a coarser k-mesh that both codes took, VASP's gap with the supercell's PAW files differs from our DFT code's in HSE06 by −0.017 eV (−1.0%), and in DD-RSH-CAM by −0.084 eV (−4.5%). The conduction-band bottom is set by our DFT code's gap, so depths below it from VASP's cells would change by as much against VASP's own.", "DD-RSH-CAM's share of exact exchange comes from the electronic permittivity in r²SCAN, and wasn't made self-consistent. Fitted to the screening in the random-phase approximation on r²SCAN's bands, its inverse range is 1.20 Å⁻¹.", "The search can still miss a lower structure. In 91 settled defects of a random sample, twelve further random starting structures at each charge that they held lowered the least energy at some Fermi level by over 0.1 eV in 11, in r²SCAN's first supercell. The median of those falls was 0.4 eV (17% of the gap), and the largest 1.9 eV. Counting unstable charges too, 27 of 424 states fell by over 0.1 eV. This record's search had one more round than was tested there, and how often that still misses a structure wasn't measured.", "To scale any error here, 0.1 eV is 6% of this crystal's gap in HSE06. The tests and other runs of ours that the methods' notes cite mostly used earlier builds of the programs."], "on r²SCAN": ["Aligned by the mean electrostatic potential, HSE06's valence-band top lies 0.18 eV below r²SCAN's, and its conduction-band bottom 0.21 eV above r²SCAN's, whose gap is 1.28 eV with the supercell's settings. Unless it is said below, a deep level stays put while those edges move, so its depth changes by that edge's shift.", "With r²SCAN, VASP also relaxed the states that are stable or nearly so in a larger supercell, of 96 atoms whose images lie 13.9 Å apart, and corrected them likewise. That changed their energies by −0.09 eV at +2, −0.02 eV at +1 and +0.04 eV at 0. In that cell they and the perfect crystal were last relaxed with four k-points in place of one, which by itself changed their energies by up to 0.06 eV. The results include those changes, while the structures and the relaxation that follows a capture are the first cell's. Any other charge takes the change of the nearest one that was repeated. Counting from the valence-band top, the first cell alone gave (+1/0) at 0.31 eV.", "At a charge of +1, with one unpaired electron and 70% of the atoms' spin on one Ni, it has 3 As at 2.32 to 2.40 Å, 2 Ga at 2.47 Å and 1 Al at 2.50 Å. At a charge of 0, it has 3 As at 2.39 Å, 2 Ga at 2.41 Å and 1 Al at 2.44 Å.", "These energies put the crystal 3 meV per atom above its competing phases of other formulas, which is within the functional's error, so it is taken as level with them, which narrows the chemical potentials' range or fixes them. From its element at 0 K, whatever else that would form, it costs 0.35 eV less.", "At a charge of +1 the defect can capture an electron from the conduction-band bottom, which frees 1.30 eV. The atoms then move, by 1.9 amu^½ Å in mass-weighted distance, and give 0.14 eV to phonons, so the emission peaks at 1.16 eV. Of that relaxation, 0.03 eV is the correction for the cell's size, mostly for the ions' polarisation beyond it. The motion and its forces are only those within the cell. By the forces that set off that motion, the phonons' mean energy is 26 meV, and so the Huang–Rhys factor is 5.3. That makes the band 0.14 eV wide at half its height in the cold, and 0.21 eV at 300 K. The two states' parabolas cross 2.4 eV up, which is the classical barrier to capture without light. Any error in HSE06's gap passes into these energies. Stiff modes rule the phonons' mean energy, so the Huang–Rhys factor is a lower bound. This isn't the light of a transition within Ni's own d or f shells, which wasn't calculated. In our tests of an earlier version of this method in GaN, emission peaks were 0.15 to 0.9 eV too low, or 4 to 26% of its gap.", "Where Ni has a partly filled d or f shell, its levels are less sure, since r²SCAN misplaces such a shell.", "At a charge of −1, where it isn't stable, the last carriers may be the band's own, which only so small a cell holds near the defect.", "The chemical potentials rest on energies at 0 K in r²SCAN, by our DFT code, of the elements, the host and any competing phases, each relaxed within its symmetry and searched for lower magnetic states in small cells. Those phases were picked from lists of known and predicted crystals by earlier calculations and learned potentials' estimates, so one may have been missed. Unmeasured cells that seem to be only the host with a little of the guest weren't counted."], "on HSE06": ["Our DFT code then relaxed the perfect cell and six of the defect's structures in HSE06, on the same lattice. The perfect cell's atoms hardly moved. The valence-band top and the gap of 1.67 eV are HSE06's by our DFT code for the crystal's own cell, whose atoms were relaxed likewise, but on a k-mesh and with its symmetry kept. That hardly changed the gap.", "At each structure's end our DFT code searched for a lower electronic state, with the net spin free. The atoms were held in that search, so it can miss a state that is lower only once they have moved. For the states that count it found none more than 0.03 eV lower.", "At a charge of +2 the defect was also relaxed from the structure and spin that it has in DD-RSH-CAM, which gave a lower state than it had until then. Last, this hybrid relaxed the defect straight from each supplied structure. At +2 that gave the state that counts, whose gain on relaxing is from there.", "With r²SCAN, VASP also relaxed the states that are stable or nearly so in a larger supercell, of 96 atoms whose images lie 13.9 Å apart, and corrected them likewise. That changed their energies by −0.09 eV at +2, −0.02 eV at +1 and +0.04 eV at 0. In that cell they and the perfect crystal were last relaxed with four k-points in place of one, which by itself changed their energies by up to 0.06 eV. HSE06 wasn't run in that cell, and its energies at those charges are given the same changes. Any other charge takes the change of the nearest one that was repeated.", "As the Fermi level rises through the gap, the defect's charge goes from +1 to 0. (+1/0) lies 0.74 eV above the valence-band top and 0.93 eV below the conduction-band bottom. No negative state was found to be stable in the gap.", "Counting from the valence-band top, the study from r²SCAN's energies, in the same gap, has (+1/0) at 0.37 eV.", "At a charge of +1, with one unpaired electron and 77% of the atoms' spin on one Ni, it has 3 As at 2.34 to 2.42 Å, 2 Ga at 2.50 Å and 1 Al at 2.52 Å. At a charge of 0, it has 3 As at 2.39 Å, 2 Ga at 2.41 Å and 1 Al at 2.44 Å.", "The defect's own relaxation in HSE06 gained 0.02 eV at +2, 0.04 eV at +1, 0.00 eV at 0 and 0.00 eV at −1.", "At a charge of +1 the defect can capture an electron from the conduction-band bottom, which frees 0.93 eV. The atoms then move, by 2.1 amu^½ Å in mass-weighted distance, and give 0.18 eV to phonons, so the emission peaks at 0.76 eV. Of that relaxation, 0.03 eV is the correction for the cell's size, mostly for the ions' polarisation beyond it. The motion and its forces are only those within the cell. By the forces that set off that motion, the phonons' mean energy is 27 meV, and so the Huang–Rhys factor is 6.7. That makes the band 0.16 eV wide at half its height in the cold, and 0.24 eV at 300 K. The two states' parabolas cross 0.80 eV up, which is the classical barrier to capture without light. Any error in HSE06's gap passes into these energies. Stiff modes rule the phonons' mean energy, so the Huang–Rhys factor is a lower bound. This isn't the light of a transition within Ni's own d or f shells, which wasn't calculated. This hybrid's light, as it's calculated here, wasn't checked against measurement.", "Where Ni has a partly filled d or f shell, its levels are less sure, since its starting structures and spins come mostly from semilocal functionals, and a hybrid too can misplace such a shell."], "on DD-RSH-CAM": ["Our DFT code then relaxed the perfect cell and five of the defect's structures in DD-RSH-CAM, on the same lattice. The perfect cell's atoms moved by up to 0.01 Å, which gained 0.01 eV, and the defect's structures were given the same moves beforehand. The valence-band top and the gap of 1.89 eV are DD-RSH-CAM's by our DFT code for the crystal's own cell, whose atoms were relaxed likewise, but on a k-mesh and with its symmetry kept. That widened the gap by 0.01 eV. DD-RSH-CAM's share of exact exchange falls from 100% at short range to 9% at long range, which is the inverse of the crystal's electronic permittivity, and is half way between at 0.4 Å.", "At a charge of +1 the relaxation missed a lower structure, that of the next charge, so its levels aren't settled.", "At each structure's end our DFT code searched for a lower electronic state, with the net spin free. The atoms were held in that search, so it can miss a state that is lower only once they have moved. At a charge of 0 it found a state 0.06 eV lower, with a net moment of 0.0 μB, which isn't counted, since a carrier is in a band or a wide orbital there, which gains too much by exchange with itself in so small a cell. At a charge of −1 the state that counts is that search's, with one unpaired electron, and lies 0.35 eV below the state with one unpaired electron from which the search began, which is part of its gain on relaxing.", "Last, this hybrid relaxed the defect straight from each supplied structure. At +2 that gave the state that counts, whose gain on relaxing is from there.", "With r²SCAN, VASP also relaxed the states that are stable or nearly so in a larger supercell, of 96 atoms whose images lie 13.9 Å apart, and corrected them likewise. That changed their energies by −0.09 eV at +2, −0.02 eV at +1 and +0.04 eV at 0. In that cell they and the perfect crystal were last relaxed with four k-points in place of one, which by itself changed their energies by up to 0.06 eV. DD-RSH-CAM wasn't run in that cell, and its energies at those charges are given the same changes. Any other charge takes the change of the nearest one that was repeated.", "As the Fermi level rises through the gap, the defect's charge seems to go from +2 to +1, then 0. (+2/+1) isn't settled, and came out 0.66 eV above the valence-band top and 1.23 eV below the conduction-band bottom. (+1/0) isn't settled: at a charge of 0, a further electron may well be held like the one before it, but this method can't show by how much. It isn't known whether the defect can turn negative.", "Counting from the valence-band top, the study from r²SCAN's energies, in HSE06's gap of 1.7 eV, has (+1/0) at 0.37 eV. That puts (+1/0) 1.30 eV below HSE06's conduction-band bottom.", "At a charge of +2, with two unpaired electrons and 87% of the atoms' spin on one Ni, it has 1 Al at 2.63 Å, 3 Ga at 2.65 Å and 6 As at 2.78 to 2.83 Å. At a charge of +1, with one unpaired electron and 93% of the atoms' spin on one Ni, it has 3 As at 2.38 to 2.45 Å, 2 Ga at 2.52 to 2.55 Å and 1 Al at 2.54 Å.", "The defect's own relaxation in DD-RSH-CAM gained 0.07 eV at +2, 0.14 eV at +1, 0.01 eV at 0 and 0.37 eV at −1.", "The following capture's numbers are only for information, and aren't settled, since its level isn't. At a charge of +2 the defect can capture an electron from the conduction-band bottom, which frees 1.23 eV. Its luminescence isn't settled, since with the atoms held the charge of +1 came out below its relaxed state, so these numbers are only for information. The relaxation is −0.11 eV within the cell, and −0.09 eV with the correction for its size, which would put the emission's peak at 1.32 eV.", "Where Ni has a partly filled d or f shell, its levels are less sure, since its starting structures and spins come mostly from semilocal functionals, and a hybrid too can misplace such a shell.", "These further numbers aren't settled. By DD-RSH-CAM's own states, at +2, +1, 0 and −1, (+1/0) lies 0.21 eV inside the conduction band."]}, "run_times": ["HSE06 single point, with a search for lower states, in our DFT code, 2 runs (48 to 49 atoms): 87 to 184 s each on 8 vCPUs (AMD EPYC).", "HSE06 relaxation, with a search for lower states, in our DFT code, 6 runs (48 to 49 atoms): 74 to 2,465 s each on 8 vCPUs (AMD EPYC, Intel Xeon).", "HSE06 band edges of the host in our DFT code, 2 runs (8 atoms): 12 s each on 16 vCPUs (AMD EPYC).", "HSE06 relaxation of the host's own cell in our DFT code (8 atoms): 14 s on 8 vCPUs (AMD EPYC).", "DD-RSH-CAM single point, with a search for lower states, in our DFT code (48 atoms): 190 s on 8 vCPUs (AMD EPYC).", "DD-RSH-CAM relaxation, with a search for lower states, in our DFT code, 5 runs (48 to 49 atoms): 203 to 7,679 s each on 8 vCPUs (AMD EPYC, Intel Xeon).", "DD-RSH-CAM band edges of the host in our DFT code, 2 runs (8 atoms): 10 to 16 s each on 16 vCPUs (AMD EPYC, Intel Xeon).", "DD-RSH-CAM relaxation of the host's own cell in our DFT code (8 atoms): 29 s on 8 vCPUs (Intel Xeon).", "HSE06 relaxation, with a search for lower states, in our DFT code (49 atoms): 19 s on one H100.", "DD-RSH-CAM relaxation, with a search for lower states, in our DFT code (49 atoms): 36 s on one H100.", "DD-RSH-CAM single point, with a search for lower states, in our DFT code (49 atoms): 38 s on one H100.", "HSE06 single point of a reference in our DFT code (1 atoms): 94 s on 8 vCPUs (AMD EPYC).", "r²SCAN single point, with a search for lower states, in our DFT code, 3 runs (48 to 49 atoms): 32 to 68 s each on 8 vCPUs (AMD EPYC).", "r²SCAN single point of a reference in our DFT code (1 atoms): 4 s on 8 vCPUs (AMD EPYC).", "G₀W₀ of the host in our DFT code (8 atoms): 11 s on 16 vCPUs (AMD EPYC).", "G₀W₀ of a doped supercell in our DFT code (49 atoms): 39 s on 16 vCPUs (AMD EPYC)."]}